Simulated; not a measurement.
{"material": "anatase TiO₂ with 2 Ca for Ti and 2 O vacancies in 8 formula units, in the lowest arrangement found, stress-free", "wanted": "its permittivity, soft modes and gap, as a capacitor's dielectric", "series": ["anatase TiO₂ with 2 M for Ti and 2 O vacancies in 8 formula units, in the lowest arrangement found, stress-free: M changes", "anatase TiO₂ with n times 1 Ca for Ti and 1 O vacancy, in the lowest arrangement found, stress-free: the share changes"], "method": "Plane-wave PAW DFT in VASP 6.6.1 (a patched build, r10 and r13), at 0 K and without spin, in a neutral periodic cell, Ti₆Ca₂O₁₄. It has a cutoff of 600 eV, mostly the GW potentials, a correction for Pulay stress, and 8 k-points, moved a quarter of a step off Γ. The learned potential PET-MAD relaxed all 90 distinct arrangements of the added and missing atoms. It then searched for distortions from 222 shaken starts, and PBEsol relaxed its lowest 3 minima and went on from the lowest. The arrangements had two searches, of which the second and longer favoured symmetric ones, and replaced the first only if PBEsol put it 3 meV per formula unit lower. Each functional relaxed the atoms and the lattice itself, and went on downhill wherever a vibration at Γ was unstable, alone or with a strain, whose stiffness was taken from the learned potential. So only distortions with this cell's period were tried. PBEsol had put 2 other forms of the anatase cell, with up to 7.0% less volume, within 26 meV per formula unit of its own, so r²SCAN+rVV10 and the LDA then relaxed them too. Since the functionals then had different forms of the anatase cell, r²SCAN+rVV10, PBEsol and the LDA each relaxed another functional's form too. That gave no minimum of this phase over 0.5 meV per formula unit below the one that each functional already had, which may be such a form itself. Each functional's values are for the lowest minimum of this phase that it reached, to within 0.5 meV per formula unit, and any force constants that it takes from PBEsol are for PBEsol's own relaxation of that form or of its start. Force constants are by central differences: along all 63 directions in PBEsol, and along the soft and polar ones (33 in r²SCAN+rVV10 and 18 in the LDA) in the others, with PBEsol's between the rest. Optical permittivities and Born charges are by perturbation theory, which VASP doesn't have for meta-GGAs. So each permittivity that is labelled r²SCAN+rVV10 has that functional's structure and forces, but PBEsol's optical part and Born charges on that structure. For fields of 1 MV/cm, the atoms are relaxed at fixed strain under the field's forces on their zero-field Born charges, with the symmetry that the field leaves. Gaps are on a finer mesh through Γ. A hybrid's is for the r²SCAN+rVV10 structure, as PBEsol's gap there plus the hybrid's change from it on a coarse mesh. The dielectric-dependent hybrid is PBE0 with its share of exact exchange set to 1 over PBEsol's mean optical permittivity there.", "definitions": "Permittivities are relative and at fixed strain, for one domain with classical ions at 0 K, and have no part from moving walls, hopping defects or carriers. a, b and c are the conventional axes of the ideal anatase structure, as this cell deforms them. Where it shears them, values along a, b and c are along the three perpendicular directions that lie nearest to them. A mean is a third of the trace. A numerical range is for every force constant being 0.1 eV/Å² stiffer or softer, and a permittivity is given as over a value where a direction that carries a dipole is too flat to resolve. The permittivity between two fields is the change in electric displacement over the change in field, each applied to the relaxed cell. An axis's soft mode is the lowest transverse vibration that gives at least a tenth of the ions' permittivity along it, or else the one that gives most. Where several give about a tenth, a slight change in the forces can change which that is. A negative frequency is an imaginary one. A polar distortion is one that allows a polarisation which the ions on their ideal sites wouldn't, and may be only a dopant's off-centring. Shifts are from the nearest ideal sites, less the anions' mean shift. Their polarisation has no part from the electrons, and includes that of the atoms that move around a dopant or vacancy, which isn't ferroelectricity. Space groups hold within 0.012 Å, and coordinations are Hoppe's effective ones. A cell's framework is the bonds of the cations on Ti's sites, up to 1.3 times each one's mean length. The cell counts as its phase while it keeps most of the ideal framework's bonds, gains few others, and keeps roughly its shape, so it may be tilted, distorted, or rebuilt around a dopant.", "known_errors": ["Against measurements, where the first method is judged by marks that were set beforehand. In these checks alone, a cell with any polar distortion counts as having a 1/ε of 0, since none of the measured crystals is ferroelectric.", "1/ε of rutile, anatase, SnO₂ and GeO₂ at room temperature, in r²SCAN+rVV10, PBEsol and the LDA: 7 values are off by a mean 27%, 31% and 21%, or with signs −23%, −31% and −19% (mark 20%). That misses.", "1/ε of rutile, titanates and BaZrO₃ under 50 K, in r²SCAN+rVV10, PBEsol and the LDA: 6 values are off by a mean 32%, 49% and 31%, or with signs −27%, −49% and −2.7% (mark 20%). That misses.", "1/ε between undoped oxides or their axes, in r²SCAN+rVV10, PBEsol and the LDA: 20 changes are off by 23%, 24% and 26% of their mean size (mark 50%); the sign is right in 20, 20 and 20 of 20 (mark 80%). That passes. Scored again afterwards, with each polar cell's own permittivity: 20 changes are off by 24%, 26% and 26% of their mean size; the sign is right in 20, 19 and 20 of 20.", "1/ε with doping or alloying, in rutile, perovskites and MgO, where Al in rutile has only a sign, in r²SCAN+rVV10, PBEsol and the LDA: 7 changes are off by 132%, 122% and 136% of their mean size (mark 50%); the sign is right in 8, 5 and 7 of 10 (mark 80%). That misses. Scored again afterwards, with each polar cell's own permittivity: 7 changes are off by 62%, 72% and 63% of their mean size; the sign is right in 8, 6 and 7 of 10.", "SrTiO₃'s permittivity between ±1 MV/cm at room temperature, from a fit that is probably extrapolated, and which of two directions in rutile a field lowers more, in r²SCAN+rVV10, PBEsol and the LDA: 1 value is off by 39%, 54% and 17%, or with signs 39%, 54% and 17% (mark 30%); the sign is right in 1, 1 and 1 of 1 (mark 100%). That misses.", "Undoped oxides' soft modes at room temperature, in r²SCAN+rVV10, PBEsol and the LDA: 11 values are off by a mean 17%, 27% and 15%, or with signs −14%, −27% and −9% (mark 15%). That misses.", "Undoped oxides' lattice constants at room temperature, in r²SCAN+rVV10, PBEsol and the LDA: 12 values are off by a mean 0.2%, 0.3% and 1.2%, or with signs −0.2%, −0.3% and −1.2% (mark 0.5%). That passes.", "Undoped oxides' optical permittivity, which for the first method is PBEsol's on its structure, in r²SCAN+rVV10, PBEsol and the LDA: 7 values are off by a mean 15%, 16% and 15%, or with signs 15%, 16% and 15% (mark 10%). That misses.", "Undoped oxides' gaps, mostly optical ones, in HSE06, the dielectric-dependent hybrid, r²SCAN+rVV10, PBEsol and the LDA: 18 values are off by a mean 8%, 6%, 29%, 42% and 40%, or with signs −2.6%, 3.0%, −29%, −42% and −40% (mark 10%); 11 changes are off by 38%, 20%, 38%, 48% and 43% of their mean size (mark 50%); the sign is right in 10, 11, 10, 9 and 10 of 11 (mark 80%). That passes.", "A ferroelectric cell's permittivity is that of one frozen domain. So a dopant or strain that makes it more polar can lower it here, and yet raise it at room temperature, by bringing the Curie point nearer. No such permittivity has a check against measurements.", "A finer k-mesh moved a soft mode's force constant by up to 0.1 eV/Å² in rutile, anatase and SrTiO₃, which is about 3% of a permittivity of 100, and 30% of one of 1,000. Equivalent axes can differ by as much. Four cases were repeated whole on finer meshes, which moved their gaps by under 1%.", "In the first 63 repeats in Quantum ESPRESSO, with other potentials, PBEsol's 1/ε differed by a median 3%. Soft crystals differed more: KTaO₃'s permittivity was about 330 here and 2,500 there, and BaO's 109 and 75.", "A doped cell is one arrangement, and not an average over them. So the arrangement, and the cell's shape, can decide the sign of a change, and of a trend with the share.", "The learned potential slightly favours polar forms. Of the first 135 cells that were searched again from another seed, two ended lower, by 1 and 4 meV per formula unit. "], "doubts": ["Some of these results are doubtful; see the notes after them."], "static_permittivity_along_a_b_c": {"PBEsol": [13.7, 11.4, 16.5]}, "mean_static_permittivity": {"PBEsol": 13.9}, "principal_static_permittivities": {"PBEsol": [11.0, 13.4, 17.2]}, "optical_permittivity_along_a_b_c": {"PBEsol": [4.42, 4.19, 4.58]}, "soft_mode_along_a_b_c_per_cm": {"PBEsol": [257, 203, 299]}, "its_share_of_the_ions'_permittivity": {"PBEsol": [0.1, 0.13, 0.11]}, "the_cell's_lowest_and_highest_optical_vibration_per_cm": {"PBEsol": [63, 941]}, "gap_eV": {"PBEsol": 2.91, "HSE06": 4.84, "dielectric-dependent hybrid": 5.1}, "dielectric-dependent_hybrid's_share_of_exact_exchange": 0.2, "space_group": {"r²SCAN+rVV10": "P1, with a polar distortion", "PBEsol": "P-1", "LDA": "P2_1, whose arrangement is itself polar"}, "a_b_c_A": {"PBEsol": [3.631, 4.019, 10.546]}, "angles_deg": {"PBEsol": [87.7, 88.9, 92.3]}, "volume_per_formula_unit_A3": {"PBEsol": 38.41}, "changes": {"from": "anatase TiO₂, stress-free", "1000 over the mean static permittivity": {"PBEsol": 52.7, "methods_agree_on_the_sign": "yes"}, "the permittivity between fields of ±1 MV/cm along the most polarisable axis": {"PBEsol": -46.1, "methods_agree_on_the_sign": "yes"}, "the gap, in eV": {"PBEsol": 0.77, "HSE06": 1.15, "dielectric-dependent hybrid": 1.6, "methods_agree_on_the_sign": "yes"}}, "notes_on_the_results": {"doubts": ["The anatase cell ends in a different form in each functional, so their values are for different structures, in which some distances differ by about 1.7 Å or more, even at one volume.", "From some starts the learned potential relaxed the anatase cell into another structure, which it put about 76 meV per formula unit lower, so that cell is probably only metastable.", "The anatase cell is partly rebuilt, since in r²SCAN+rVV10 and the LDA its framework has 4 bonds that the ideal phase lacks.", "The anatase cell is partly rebuilt, since in PBEsol its framework has 2 bonds that the ideal phase lacks.", "The anatase cell is at the edge of what counts as that phase, since in r²SCAN+rVV10 its bonds or its shape have changed by more than the search itself allowed.", "The functionals end in different space groups, which adds to their differences."]}, "run_times": ["a search with the learned potential PET-MAD (22 atoms): 284 s on 16 vCPUs (AMD EPYC).", "a search with the learned potential PET-MAD (22 atoms): 383 s on 32 vCPUs (AMD EPYC).", "PBEsol relaxation in VASP, 8 runs (22 atoms): 102 to 240 s each on 16 vCPUs (AMD EPYC, Intel Xeon).", "PBEsol forces on displaced atoms in VASP, 9 runs (22 atoms): 756 to 1,974 s each on 16 vCPUs (AMD EPYC, Intel Xeon).", "r²SCAN+rVV10 relaxation in VASP, 8 runs (22 atoms): 527 to 1,278 s each on 16 vCPUs (AMD EPYC, Intel Xeon).", "PBEsol permittivity and Born charges by perturbation theory in VASP, 4 runs (22 atoms): 508 to 704 s each on 16 vCPUs (AMD EPYC, Intel Xeon).", "r²SCAN+rVV10 forces on displaced atoms in VASP, 8 runs (22 atoms): 758 to 1,728 s each on 16 vCPUs (AMD EPYC, Intel Xeon).", "LDA relaxation in VASP, 5 runs (22 atoms): 117 to 506 s each on 16 vCPUs (AMD EPYC, Intel Xeon).", "LDA forces on displaced atoms in VASP, 5 runs (22 atoms): 73 to 694 s each on 16 vCPUs (AMD EPYC, Intel Xeon).", "r²SCAN+rVV10 relaxation under constant forces in VASP, 2 runs (22 atoms): 845 to 875 s each on 16 vCPUs (AMD EPYC).", "r²SCAN+rVV10 levels on a fine mesh in VASP (22 atoms): 568 s on 16 vCPUs (AMD EPYC).", "PBEsol relaxation under constant forces in VASP (22 atoms): 159 s on 16 vCPUs (AMD EPYC).", "PBEsol levels on a fine mesh in VASP, 3 runs (22 atoms): 191 to 297 s each on 16 vCPUs (AMD EPYC, Intel Xeon).", "LDA permittivity and Born charges by perturbation theory in VASP (22 atoms): 636 s on 16 vCPUs (AMD EPYC).", "LDA relaxation under constant forces in VASP, 2 runs (22 atoms): 153 to 225 s each on 16 vCPUs (AMD EPYC).", "LDA levels on a fine mesh in VASP (22 atoms): 217 s on 16 vCPUs (AMD EPYC).", "HSE06 single point in VASP, 2 runs (22 atoms): 415 to 700 s each on 32 vCPUs (AMD EPYC, Intel Xeon).", "dielectric-dependent hybrid single point in VASP (22 atoms): 420 s on 32 vCPUs (Intel Xeon).", "a relaxation with the learned potential PET-MAD (22 atoms): 50 s on 8 vCPUs (Intel Xeon)."]}